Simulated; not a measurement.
{"formula": "C13H10N4S", "space_group": "C2/c", "property": "orbital make-up of the electronic states", "method": {"name": "r²SCAN+rVV10, with Löwdin's projections of the states", "program": "our DFT code", "known_error": "In our tests on 61 crystals, our DFT code and VASP agreed within 0.05 eV on a centre and 1 point on a share nine times in ten, but another choice of orbitals often changes a share by 10 to 60% of itself, and typically moves a centre by 0.1 eV, or by 0.3 for an early metal's d and 0.7 for a metal's p."}, "notes": ["Our DFT code projects the states on free atoms' orbitals, made orthogonal by Löwdin's method, and our own script averages over energy, so counts and shares are approximate.", "A shell's centre is the mean energy of the middle 80% of its filled states, over all its element's atoms, and its marks are the means around their 10% and 90% points. Its count includes its share of the bonds, so a formally empty shell has one too.", "Energies are from the valence-band top, and states are counted down to −12 eV. A shell may have gaps between its marks, so its centre is a mean and needn't be a level. Weight in a distant band can pull a mark far out, and the centre too.", "The shares of the highest filled and the lowest empty state are means over any states that are degenerate with them. Those within 0.3 eV can differ, since a flatter band nearby can outweigh that state.", "The rest of the states lies in shells that aren't named, such as most elements' outer s, or in no orbital, as between the atoms."], "caution": "Some of these results are doubtful; see the notes after them.", "structure": {"cell": {"a": 14.686, "b": 11.806, "c": 6.744, "beta": 95.74}, "sites": [["C", "4e", 0, 0.0044, 0.25], ["C", "8f", 0.0772, 0.3468, 0.9336], ["C", "8f", 0.1035, 0.2616, 0.8091], ["C", "8f", 0.1385, 0.434, 0.9844], ["C", "8f", 0.1887, 0.2608, 0.736], ["C", "8f", 0.2246, 0.434, 0.9152], ["C", "8f", 0.2497, 0.3477, 0.791], ["H", "8f", 0.0116, 0.343, 0.9934], ["H", "8f", 0.1196, 0.5006, 0.0828], ["H", "8f", 0.1821, 0.1527, 0.2586], ["H", "8f", 0.2066, 0.1917, 0.6416], ["H", "8f", 0.2264, 0, 0.0398], ["N", "8f", 0.0456, 0.1662, 0.7654], ["N", "8f", 0.0764, 0.0621, 0.7753], ["S", "4e", 0, 0.1475, 0.25]], "relaxed_in": "r²SCAN+rVV10", "starting_structure": "a measured one from the Crystallography Open Database"}, "values": {"filled_shells": {"C 2p": {"electrons_per_atom": 2.7, "centre_eV": -5.48, "lower_mark_eV": -10.1, "upper_mark_eV": -1.9}, "H 1s": {"electrons_per_atom": 0.7, "centre_eV": -6.48, "lower_mark_eV": -10.3, "upper_mark_eV": -4.0}, "N 2p": {"electrons_per_atom": 2.7, "centre_eV": -5.75, "lower_mark_eV": -10.1, "upper_mark_eV": -2.2}, "S 3p": {"electrons_per_atom": 4.5, "centre_eV": -1.1, "lower_mark_eV": -4.6, "upper_mark_eV": -0.1}}, "shares_within_0.3_eV_of_the_valence_band_top_percent": {"S 3p": 78, "N 2p": 13, "C 2p": 5, "the rest": 3}, "shares_within_0.3_eV_of_the_conduction_band_bottom_percent": {"N 2p": 67, "C 2p": 29, "the rest": 3}, "shares_of_the_highest_filled_state_percent": {"S 3p": 73, "N 2p": 21, "C 2p": 5, "the rest": 2}, "shares_of_the_lowest_empty_state_percent": {"N 2p": 68, "C 2p": 28, "the rest": 3}}, "ground_state": {"method": "r²SCAN+rVV10", "program": "our DFT code", "energy_above_hull_meV_per_atom": 317, "magnetic_order": "none"}, "notes_on_the_results": {"notes": ["What a shell has below the lowest energy that is counted, as in the 2s bands of N, O and F, is left out, so its count can be short. That limit may run through a band here, so the marks and centres of C 2p, H 1s and N 2p may depend on it.", "The remaining notes are on the crystal's structure and ground state.", "Its volume ends 7% smaller than in the measured structure from which it began. The calculation leaves out thermal and zero-point expansion.", "In our tests on crystals of molecules, so narrow a gap in r²SCAN+rVV10 was typically 25 to 40% narrower than HSE06's, which may itself be too narrow."]}, "run_times": {"this_property": ["Our DFT code, r²SCAN+rVV10 single point with density of states (56 atoms, 36 k-points, 324-point k-mesh for the density of states): 63 s on 16 vCPUs (AMD EPYC)."]}}